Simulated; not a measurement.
{"formula": "Mn2Si2O7", "space_group": "Cmcm", "property": "refractive index and optical absorption", "method": {"name": "r²SCAN+U by independent particles, moved to HSE06's gap, without excitons, local fields, phonons or spin–orbit coupling", "program": "dft", "known_error": "We have no test on magnets, and in our tests on 54 other crystals with direct gaps over 1.2 eV, it missed the refractive index measured below the gap by 3% on average."}, "notes": ["In a magnet one shift for all transitions is crude, and those within an ion's own shell, which colour many such crystals, are missing.", "The onsets share the error of HSE06's gap. In our tests on 44 magnetic insulators of 3d metals, HSE06 missed the measured gap, mostly an edge of absorption, by 0.7 eV on average, and was usually too wide.", "The remaining notes are on the crystal's structure and ground state.", "In our tests on oxides, the gap in r²SCAN with a U missed measured ones by 0.5 eV on average, and was about as often too wide as too narrow.", "r²SCAN+U can choose the wrong magnetic order, or give one to a crystal that really has none."], "caution": "Some of these results are doubtful; see the notes after them.", "structure": {"cell": {"a": 5.272, "b": 8.201, "c": 12.307}, "sites": [["Mn", "4a", 0, 0, 0], ["Mn", "4c", 0, 0.0312, 0.25], ["Si", "8f", 0, 0.3393, 0.6321], ["O", "4c", 0, 0.7619, 0.25], ["O", "8f", 0, 0.2177, 0.5332], ["O", "16h", 0.245, 0.0462, 0.1356]], "relaxed_in": "r²SCAN+U (U = 1.7 eV on Mn)", "starting_structure": "a calculated one from the Alexandria database"}, "values": {"refractive_index_at_long_wavelengths": 1.8, "electronic_permittivity": 3.26, "refractive_index_at_589_nm": 1.85, "refractive_index_at_589_nm_by_polarisation": {"along a": 1.82, "along b": 1.81, "along c": 1.92}, "birefringence_at_long_wavelengths": 0.084, "birefringence_at_589_nm": 0.108, "abbe_number": 22, "onset_of_direct_absorption_at_1_per_μm_eV": 3.29, "onset_above_band_gap_eV": 0.13, "onset_of_direct_absorption_at_10_per_μm_eV": 3.53, "direct_absorption_at_589_nm_per_μm": 0, "efficiency_of_an_ideal_solar_cell_0.5_μm_thick_by_direct_absorption_percent": 2.1}, "ground_state": {"method": "r²SCAN+U", "program": "dft", "energy_above_hull_meV_per_atom": 92, "magnetic_order": "antiferromagnetic"}, "notes_on_the_results": {"notes": ["Every transition is moved up by 1.53 eV, which makes the least direct gap 3.21 eV, as in HSE06. The band gap in HSE06 is 3.16 eV, and without phonons nothing is absorbed between the two.", "The transition across r²SCAN+U's least direct gap is forbidden or nearly so: its Kane energy 2|p|²/m is under 0.01 eV. No transition at that point up to 3.0 eV higher has a mean Kane energy of 1 eV.", "Some polarisation reaches 1 per μm at 3.27 eV, and at 3.99 eV all of them do, a spread of 0.72 eV. By axis, it is first reached at 3.44 eV along a, 3.62 eV along b and 3.27 eV along c. In between, the strongest absorption falls back to 1.4 per μm, at 3.97 eV.", "Up to 10 eV, the mean ε₂, smoothed by 0.1 eV, has 5 peaks, of which the lowest in energy and the most prominent are 0.84 at 3.6 eV, 1.7 at 5.5 eV, 2.4 at 6.8 eV and 2.7 at 7.4 eV.", "Sunlight (AM1.5G) offers 1.2 mA/cm² above the band gap of 3.16 eV, of which a film 500 nm thick on a mirror, with no reflection at its front, absorbs 0.8 by direct transitions. With only the radiative loss of a perfect absorber with that gap, a film's efficiency would be 2.1%.", "The order of its spins splits polarisations that the given structure makes alike, so the spread of the onsets is unsure, and the birefringence may owe something to that order."]}, "run_times": {"this_property": ["HSE06 single point with band energies (44 atoms, 20 k-points, bands at 8 k-points, spin-polarised): 45 s on 32 vCPUs (AMD EPYC).", "r²SCAN+U single point with independent-particle optics (44 atoms, 90 k-points, 320 bands, k·p interpolation between the k-points, spin-polarised): 3.1 min on 16 vCPUs (AMD EPYC).", "r²SCAN+U single point with independent-particle optics (44 atoms, 90 k-points, 1 k-point for the optics, 100 empty bands, spin-polarised): 77 s on 16 vCPUs (AMD EPYC).", "Together these used 94 vCPU-minutes."]}}